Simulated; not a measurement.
{"formula": "LuNbO4", "space_group": "C2/m", "property": "dielectric response", "method": {"name": "r²SCAN perturbation theory, at 0 K", "program": "dft", "known_error": "In our tests against measurements, in r²SCAN, electronic permittivities under 5, in transition metals' compounds, were typically 10% off (4 crystals), and static ones over 40 were from 6 to 130% too high, the largest worst (8, mostly measured at room temperature)."}, "notes": ["The indices and the reflectance, at normal incidence, hold well below the gap and above the vibrations, and the polarisability is by Clausius and Mossotti's relation. A single permittivity is a mean over directions, and the single index and the reflectance follow from the mean electronic permittivity. The principal indices are listed lowest first, and the birefringence is their spread.", "Tensors have x along a and y in the plane of a and b, and a Born tensor is that of the atom at its site's listed position, with a row for each direction of the field. An element's sites are numbered in the structure's order.", "The listed frequencies are harmonic, at Γ and transverse, with each degenerate set given once. Stability away from Γ wasn't calculated.", "The remaining notes are on the crystal's structure and ground state.", "In a wide-gap oxide of Ti, V, Nb, Ta, Mo or W, the gap in r²SCAN is typically 0 to 15% below the measured edge of absorption, by our tests."], "values": {"static_permittivity": 45.0, "electronic_permittivity": 4.05, "ionic_permittivity": 41.0, "refractive_index": 2.01, "principal_refractive_indices": [1.933, 2.019, 2.086], "birefringence": 0.153, "reflectance_below_the_gap": 0.113, "electronic_polarisability_Å3_per_formula_unit": 10.7, "static_permittivity_tensor": [[13.1, 0, 0.6], [0, 110, 0], [0.6, 0, 11.9]], "electronic_permittivity_tensor": [[3.88, 0, 0.17], [0, 4.35, 0], [0.17, 0, 3.93]], "born_charges_e": [{"site": "Lu", "mean": 3.97, "tensor": [[4.18, 0, -0.33], [0, 3.44, 0], [0.04, 0, 4.3]]}, {"site": "Nb", "mean": 6.17, "tensor": [[5.35, 0, 0.97], [0, 7.55, 0], [0.53, 0, 5.6]]}, {"site": "O1", "mean": -2.47, "tensor": [[-4.13, 0, -0.59], [0, -1.07, 0], [-0.7, 0, -2.22]]}, {"site": "O2", "mean": -2.28, "tensor": [[-0.87, 0, -0.29], [0, -1.14, 0], [-0.09, 0, -4.82]]}, {"site": "O3", "mean": -2.53, "tensor": [[-2.72, 0, 0.33], [0, -2.97, 0], [0.22, 0, -1.88]]}, {"site": "O4", "mean": -2.86, "tensor": [[-1.8, 0, -0.08], [0, -5.81, 0], [0, 0, -0.97]]}], "infrared_active_frequencies_cm-1": [68, 154, 178, 188, 233, 242, 280, 326, 380, 411, 421, 479, 593, 741, 859], "permittivity_that_each_adds": [28.2, 0.87, 4.82, 0.94, 0.76, 0.24, 0.21, 0.29, 1.0, 0.54, 1.98, 0.5, 0.0, 0.38, 0.24], "other_optical_frequencies_cm-1": [34, 100, 108, 112, 151, 183, 213, 226, 251, 318, 382, 414, 427, 457, 498, 625, 717, 859], "highest_polar_longitudinal_frequency_cm-1": 970}, "measured": ["Measured on LuNbO4 (C2/c): static permittivity 17.4 (ceramic, microwave frequency (GHz))."], "structure": {"cell": {"a": 13.281, "b": 3.954, "c": 7.047, "beta": 106.57}, "sites": [["Lu", "4i", 0.1962, 0, 0.2915], ["Nb", "4i", 0.0987, 0, 0.7102], ["O", "4i", 0.0496, 0, 0.3675], ["O", "4i", 0.1332, 0, 0.9779], ["O", "4i", 0.243, 0, 0.6415], ["O", "4i", 0.3753, 0, 0.3069]], "relaxed_in": "r²SCAN", "starting_structure": "a calculated one from the Materials Project"}, "ground_state": {"method": "r²SCAN", "program": "dft", "energy_above_hull_meV_per_atom": 85, "magnetic_order": "none"}, "notes_on_the_results": {"notes": ["Of the 41.0 that the ions add to the mean permittivity, 28.2 comes from the vibration at 68 cm⁻¹ (kinetic energy 71% Nb and 24% Lu) and 4.82 from that at 178 cm⁻¹ (83% O and 17% Lu). The polar vibrations' mean frequency, weighted by what each adds and taken over inverse squares, is 80 cm⁻¹.", "The lowest optical vibration's kinetic energy is 94% Nb, and the highest one's 93% O.", "The structure's symmetry forbids piezoelectricity.", "The remaining notes are on the crystal's structure and ground state.", "The crystal lies 85 meV per atom above another structure of this formula, one from the Materials Project in space group C2/c."]}, "run_times": {"this_property": ["r²SCAN DFPT Γ-point phonons, permittivity and Born charges with their ground state (12 atoms, 72 k-points, further k-points of its own for the field's response): 35 s on 16 vCPUs (AMD EPYC)."]}}